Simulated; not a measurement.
{"formula": "MgHf2FeIr2Al2", "space_group": "P-4m2", "property": "plasma frequency and Fermi velocity", "method": {"name": "r²SCAN", "program": "The DFT code and BoltzTraP2 26.3.1", "known_error": "In our tests on 28 metals, its plasma frequencies missed the measured ones by 13% in the median and were mostly too high, most of all in the magnets Fe and FeSn, at 1.7 and 2.6 times the measured."}, "notes": ["BoltzTraP2 interpolated the bands from 540 irreducible k-points. The sums over the Fermi surface are at 300 K, without spin–orbit coupling. The plasma frequency is Drude's, unscreened. All electrons are taken to have one mean free path λ, which isn't calculated. Correlations that make electrons heavier are left out.", "These are the figures of the magnetic order that is given, and can change much with that order.", "The remaining notes are on the crystal's structure and ground state.", "r²SCAN puts the magnetic metals Cr, Fe and Co too low in energy beside many of their compounds, so one that has been made can seem unstable, most of all where that element is among its competing phases.", "r²SCAN can give a metal moments that are too large, or that the real one lacks, and can choose the wrong order."], "values": {"plasma_frequency_eV": 2.61, "rms_fermi_velocity_1e5_m_per_s": 3.04, "resistivity_times_mean_free_path_1e-16_ohm_m2": 23.2, "lowest_plasma_frequency_eV": 2.46, "highest_plasma_frequency_eV": 2.69, "resistivity_times_mean_free_path_along_best_axis_1e-16_ohm_m2": 21.9, "resistivity_times_mean_free_path_along_worst_axis_1e-16_ohm_m2": 26.3}, "structure": {"cell": {"a": 4.44, "c": 6.387}, "sites": [["Mg", "1a", 0, 0, 0], ["Hf", "2g", 0, 0.5, 0.2615], ["Fe", "1c", 0.5, 0.5, 0.5], ["Ir", "1b", 0.5, 0.5, 0], ["Ir", "1d", 0, 0, 0.5], ["Al", "2g", 0, 0.5, 0.7379]], "relaxed_in": "r²SCAN", "starting_structure": "a calculated one from the Open Quantum Materials Database"}, "ground_state": {"method": "r²SCAN", "program": "dft", "energy_above_hull_meV_per_atom": 88, "magnetic_order": "antiferromagnetic"}, "notes_on_the_results": {"notes": ["The plasma frequency is 2.69 eV in the ab plane and 2.46 along c, with a root mean square of 2.61. On their own k-mesh, these sums have 0.44 states per eV and atom at the Fermi level.", "The resistivity times λ is 21.9 × 10⁻¹⁶ Ω m² in the ab plane and 26.3 along c, with a harmonic mean of 23.2."]}, "run_times": {"this_property": ["r²SCAN single point with band energies, 7 runs (16 atoms, 360 k-points, spin-polarised): from 41 s (bands at 42 k-points) to 2.8 min (bands at 540 k-points) on 16 vCPUs (AMD EPYC), summing to 13 min.", "BoltzTraP2, band interpolation and Boltzmann transport, 4 runs (16 atoms, 12 bands): from 3 s (42 irreducible k-points) to 5 s (540 irreducible k-points) on 4 vCPUs (AMD EPYC), summing to 15 s.", "Together these used 3.6 vCPU-hours."]}}